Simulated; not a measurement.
{"formula": "SrRuIrB2", "space_group": "I-4m2", "property": "plasma frequency and Fermi velocity", "method": {"name": "r²SCAN", "program": "The DFT code and BoltzTraP2 26.3.1", "known_error": "In our tests on 28 metals, its plasma frequencies missed the measured ones by 13% in the median and were mostly too high, most of all in the magnets Fe and FeSn, at 1.7 and 2.6 times the measured."}, "notes": ["BoltzTraP2 interpolated the bands from 264 irreducible k-points. The sums over the Fermi surface are at 300 K, without spin–orbit coupling. The plasma frequency is Drude's, unscreened. All electrons are taken to have one mean free path λ, which isn't calculated. Correlations that make electrons heavier are left out."], "structure": {"cell": {"a": 3.995, "c": 10.458}, "sites": [["Sr", "2a", 0, 0, 0], ["Ru", "2c", 0, 0.5, 0.25], ["Ir", "2d", 0, 0.5, 0.75], ["B", "4e", 0, 0, 0.3107]], "relaxed_in": "r²SCAN", "starting_structure": "a calculated one from the Alexandria database"}, "values": {"plasma_frequency_eV": 3.7, "rms_fermi_velocity_1e5_m_per_s": 5.34, "resistivity_times_mean_free_path_1e-16_ohm_m2": 19.5, "lowest_plasma_frequency_eV": 1.99, "highest_plasma_frequency_eV": 4.31, "resistivity_times_mean_free_path_along_best_axis_1e-16_ohm_m2": 14.5, "resistivity_times_mean_free_path_along_worst_axis_1e-16_ohm_m2": 65.9}, "ground_state": {"method": "r²SCAN", "program": "dft", "energy_above_hull_meV_per_atom": 18, "magnetic_order": "none"}, "notes_on_the_results": {"notes": ["The plasma frequency is 4.31 eV in the ab plane and 1.99 along c, with a root mean square of 3.70. On their own k-mesh, these sums have 0.31 states per eV and atom at the Fermi level.", "The resistivity times λ is 14.5 × 10⁻¹⁶ Ω m² in the ab plane and 65.9 along c, with a harmonic mean of 19.5."]}, "run_times": {"this_property": ["r²SCAN single point with band energies, 3 runs (5 atoms, 512 k-points): from 13 s (bands at 89 k-points) to 30 s (bands at 320 k-points) on 4 vCPUs (AMD EPYC), summing to 64 s.", "BoltzTraP2, band interpolation and Boltzmann transport, 2 runs (5 atoms, 2 bands): 4 s (89 irreducible k-points) and 4 s (264 irreducible k-points) on 4 vCPUs (AMD EPYC).", "Together these used 4.8 vCPU-minutes."]}}